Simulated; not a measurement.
{"formula": "MnPd6Ge", "space_group": "P4/mmm", "property": "orbital make-up of the electronic states", "method": {"name": "r²SCAN, with Löwdin's projections of the states", "program": "our DFT code", "known_error": "In our tests on 61 crystals, our DFT code and VASP agreed within 0.05 eV on a centre and 1 point on a share nine times in ten, but another choice of orbitals often changes a share by 10 to 60% of itself, and typically moves a centre by 0.1 eV, or by 0.3 for an early metal's d and 0.7 for a metal's p."}, "notes": ["Our DFT code projects the states on free atoms' orbitals, made orthogonal by Löwdin's method, and our own script averages over energy, so counts and shares are approximate.", "A shell's centre is the mean energy of the middle 80% of its filled states, over all its element's atoms, and its marks are the means around their 10% and 90% points. Its count includes its share of the bonds, so a formally empty shell has one too.", "Energies are from the Fermi level, and states are counted down to −12 eV, or −17 for Ge 4s and Ge 4p. A shell may have gaps between its marks, so its centre is a mean and needn't be a level. Weight in a distant band can pull a mark far out, and the centre too.", "Densities of states are of both spins, and are converged to about 5%, except beside narrow peaks and in dips. Those at the Fermi level are averaged over about 0.1 eV, so beside a steep edge they take in its tail.", "The rest of the states lies in shells that aren't named, such as most elements' outer s, or in no orbital, as between the atoms. Most metals' empty p shells aren't projected on, so their neighbours' counts and shares take in part of that weight.", "The remaining notes are on the crystal's structure and ground state.", "r²SCAN can give a metal moments that are too large, or that the real one lacks, and can choose the wrong order."], "values": {"filled_shells": {"Mn 3d": {"electrons_per_atom": 5.4, "centre_eV": -2.91, "lower_mark_eV": -4.6, "upper_mark_eV": -1.1}, "Pd 4d": {"electrons_per_atom": 9.3, "centre_eV": -2.76, "lower_mark_eV": -4.8, "upper_mark_eV": -0.8}, "Ge 4s": {"electrons_per_atom": 1.5, "centre_eV": -8.56, "lower_mark_eV": -10.4, "upper_mark_eV": -1.0}, "Ge 4p": {"electrons_per_atom": 2.5, "centre_eV": -4.42, "lower_mark_eV": -6.0, "upper_mark_eV": -1.4}}, "states_at_the_fermi_level_per_eV_per_atom": 0.66, "mean_states_per_eV_per_atom_in_ranges_from_the_fermi_level": {"−1.5 to 0 eV": 1.29, "−0.3 to 0 eV": 0.94, "0 to 0.3 eV": 0.49, "0 to 1.5 eV": 0.31}, "shares_at_the_fermi_level_percent": {"Pd 4d": 77, "Ge 4p": 4, "Mn 3d": 3, "Ge 4s": 2, "the rest": 13}, "states_at_the_fermi_level_per_eV_per_atom_of_its_element": {"Mn 3d": 0.18, "Pd 4d": 0.68, "Ge 4s": 0.12, "Ge 4p": 0.22}}, "structure": {"cell": {"a": 3.929, "c": 7.679}, "sites": [["Mn", "1a", 0, 0, 0], ["Pd", "1c", 0.5, 0.5, 0], ["Pd", "1d", 0.5, 0.5, 0.5], ["Pd", "4i", 0, 0.5, 0.2537], ["Ge", "1b", 0, 0, 0.5]], "relaxed_in": "r²SCAN", "starting_structure": "a calculated one from the Alexandria database"}, "ground_state": {"method": "r²SCAN", "program": "our DFT code", "energy_above_hull_meV_per_atom": 56, "magnetic_order": "ferromagnetic"}, "notes_on_the_results": {"notes": ["Within 1.5 eV of the Fermi level the density of states, per eV and atom and averaged over about 0.1 eV, is highest (2.07) at the lower end of that range. Within 1.5 eV of the Fermi level it is lowest (0.18) at +0.95 eV."]}, "run_times": {"this_property": ["Our DFT code, r²SCAN single point with density of states (8 atoms, 405 k-points, 2,601-point k-mesh for the density of states, spin-polarised): 27 s on 16 vCPUs (AMD EPYC)."]}}